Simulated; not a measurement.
{"formula": "CaZnBr4", "space_group": "Cmcm", "property": "relaxed structure and formation energy", "method": {"name": "r²SCAN+rVV10", "program": "dft"}, "notes": ["A learned potential took the relaxation's first steps, and DFT finished it. No distortion of lower symmetry was looked for, except any that an order of spins or orbitals brings, so the crystal may be unstable against one.", "The hull is built from a list of measured and predicted phases of these elements, in the same method. Most of those were relaxed by a learned potential and then loosely by DFT, which in a few left the potential's cell as it was.", "A label such as Br1 counts that element's sites, in the structure's order.", "The formation energy is relative to fcc Ca, hcp Zn and solid Br₂.", "Our list of phases has no other structure of this formula, so none was compared.", "The gap of a halide in r²SCAN+rVV10 is typically 25 to 35% too narrow, by our tests."], "values": {"formation_energy_eV_per_atom": -1.621, "energy_above_hull_meV_per_atom": 33, "cohesive_energy_eV_per_atom": 3.26, "band_gap_eV": 3.87, "gap_is_direct": true, "least_direct_gap_eV": 3.87, "density_g_per_cm3": 3.87, "volume_Å3_per_atom": 30.4, "magnetic_order": "none", "dimensions_of_bonding": 3, "is_polar": false, "nearest_neighbours_Å": {"Zn–Br": 2.35, "Ca–Br": 2.85}, "neighbours": {"Ca": "6 Br (2 at 2.85 and 4 at 2.91 Å) [CaBr₆ octahedron, angles 85 to 95°]", "Zn": "4 Br (2 at 2.35 and 2 at 2.50 Å) [ZnBr₄ tetrahedron, angles 100 to 129°]", "Br1": "1 Zn at 2.35 Å and 1 Ca at 2.85 Å", "Br2": "1 Zn at 2.50 Å and 2 Ca at 2.91 Å"}, "lowest_mixture_of_other_formulas": [{"formula": "CaBr2", "space_group": "R-3m", "share_of_atoms": 0.5, "formation_energy_eV_per_atom": -2.298, "structure_is_from": "Alexandria"}, {"formula": "ZnBr2", "space_group": "I4_1/acd", "share_of_atoms": 0.5, "formation_energy_eV_per_atom": -1.011, "structure_is_from": "the Materials Project"}], "energy_above_that_mixture_meV_per_atom": 33}, "structure": {"cell": {"a": 7.749, "b": 10.936, "c": 8.608}, "sites": [["Ca", "4a", 0, 0, 0], ["Zn", "4c", 0, 0.3543, 0.25], ["Br", "8f", 0, 0.2607, 0.0036], ["Br", "8g", 0.2473, 0.5007, 0.25]], "relaxed_in": "r²SCAN+rVV10", "before_relaxation": {"source": "a calculated one from the Alexandria database", "space_group": "Cmcm", "cell": {"a": 7.844, "b": 11.341, "c": 8.91}, "sites": [["Ca", "4a", 0, 0, 0], ["Zn", "4c", 0, 0.3495, 0.25], ["Br", "8f", 0, 0.2542, 0.0118], ["Br", "8g", 0.2498, 0.4922, 0.25]]}}, "notes_on_the_results": {"notes": ["Through its 6 Br, Ca shares edges with 2 Ca, and corners with 6 Zn. Through its 4 Br, Zn shares corners with 6 Ca.", "The CaBr₂ in the mixture lies 7 meV per atom below a measured form, which is in space group Pnnm (COD 4031227).", "No moments survive from a start with parallel spins.", "The band gap is direct, at Γ."], "on_the_method": {"known_error": "On compounds with a large volume per atom in our tests, it missed measured formation enthalpies by 0.06 eV per atom and volumes by 1.7% on average. Its competing phases and elements may have used any of our builds. Put on one zero, their energies agreed within 0.13 meV per atom in nine of ten, but about one magnetic run in fifty ended in another state."}}, "run_times": {"relaxation_and_ground_state": ["The learned potential PET-MAD, first guess at the structure, which DFT may not use (12 atoms): 7 s on 4 vCPUs (AMD EPYC).", "r²SCAN+rVV10 single point, 2 runs (12 atoms): 21 s (128 k-points) and 22 s (36 k-points, spin-polarised) on 4 vCPUs (Intel Xeon).", "r²SCAN+rVV10 relaxation (12 atoms, 36 k-points, 7 steps): 10 s on 16 vCPUs (Intel Xeon).", "r²SCAN+rVV10 single point with band energies (12 atoms, 32 k-points, bands at 54 k-points): 13 s on 16 vCPUs (Intel Xeon).", "r²SCAN+rVV10 single point with band energies (12 atoms, 32 k-points, bands at 4 k-points): 12 s on 4 vCPUs (Intel Xeon).", "Together these used 10 vCPU-minutes."]}}